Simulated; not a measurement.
{"formula": "EuF2", "space_group": "Fm-3m", "property": "relaxed structure and ground state", "method": {"name": "B3LYP", "program": "our DFT code", "in_general": "The crystal is relaxed with density functional theory in our DFT code, a plane-wave PAW code, using B3LYP, a hybrid functional that was fitted to molecules, with a fifth of exact exchange, with spin. DFT starts from a learned potential's guess (PET-MAD or PET-OMat) where that lies near the starting structure, and from the starting structure too where the guess goes far. A few collinear magnetic orders are tried wherever a moment survives, and the relaxation keeps the starting symmetry unless such an order lowers it. All this is at 0 K, for perfectly ordered crystals, without zero-point energy, spin–orbit coupling, a Hubbard U or long-range dispersion forces. Here r²SCAN relaxes each crystal first and searches its magnetic orders. B3LYP then relaxes it again on a coarser k-mesh, and its energy is corrected to the usual mesh by the change that r²SCAN shows between the two. In HSE06, where we tested it, that leaves an error of about 2 meV per atom in an insulator, and up to 20 in a metal. Where both functionals give a crystal no moments and a gap of over 0.15 eV, and r²SCAN shows that the coarser mesh displaces its structure, that is corrected in the same way.", "caveats": ["With divalent europium a hybrid's gap can depend on the code. In HSE06, on the same structures of 18 such crystals, VASP's gap was 6 to about 75% narrower than that of our DFT code, with a median of 13%. The difference was mostly about 0.2 eV, so it matters most in narrow gaps. Our DFT code is probably nearer to HSE06's own result, since its all-electron and PAW gaps agreed within 3% in three such crystals, though no independent code has confirmed that."]}, "notes": ["Eu's 4f electrons are in the valence. Functionals often place such levels poorly, and we haven't tested B3LYP on them."], "values": {"volume_Å3_per_atom": 17.11, "density_g_per_cm3": 6.15, "formation_energy_eV_per_atom": -4.136, "band_gap_eV": 2.56, "least_direct_gap_eV": 2.61, "magnetic_order": "antiferromagnetic", "net_spin_moment_μB_per_formula_unit": 0.0, "largest_atomic_spin_moment_μB": 6.81}, "structure": {"cell": {"a": 5.899}, "sites": [["Eu", "4a", 0, 0, 0], ["F", "8c", 0.25, 0.25, 0.25]], "relaxed_in": "B3LYP", "starting_structure": "a measured one from the Crystallography Open Database", "before_relaxation": {"space_group": "Fm-3m", "cell": {"a": 5.796}, "sites": [["Eu", "4a", 0, 0, 0], ["F", "8c", 0.25, 0.25, 0.25]]}}, "measured": ["Measured at an unlisted temperature: a = 5.796 Å (Naturwissenschaften 26, 495, 1938; COD 1010395). Cells that old were often given in kX units, and so may be 0.2% too short. The relaxed volume is 5.4% larger."], "notes_on_the_results": {"notes": ["Relaxed EuF₂: space group Fm-3m, 3 atoms in the primitive cell, 17.11 Å³ per atom, 6.15 g/cm³", "Neighbours: Eu has 8 F at 2.55 Å [EuF₈ cube]. F has 4 Eu at 2.55 Å.", "Formation energy: −4.136 eV per atom, from distorted bcc Eu (space group Cmme, antiferromagnetic in the lowest state that our search found in B3LYP) and F₂ molecules.", "Magnetism: antiferromagnetic, with no net moment. Spins are opposed in 2/3 of the Eu–Eu pairs at 4.17 Å and in none at 5.90 Å. The spins form alternating (100) layers, 2.9 Å apart. The moments within atomic spheres, whose radii are about 0.4 of each atom's shortest bond and so grow with it, are Eu ±6.81 μB. r²SCAN's lowest order has no gap, so the orders were also searched in r²SCAN with a U, and its best with opposed spins was then relaxed in B3LYP, as were parallel spins. In B3LYP it lies 0.9 meV per Eu below them, which is too little to rank them. In r²SCAN itself, the best order with opposed spins lies 1.3 meV per Eu above parallel spins.", "r²SCAN had relaxed the crystal to 16.32 Å³ per atom.", "Band gap (B3LYP): 2.56 eV, indirect. The least direct gap is 2.61 eV. That is in the zone of the magnetic cell, which is twice as large as the crystal's primitive cell and folds its bands. On this structure r²SCAN's gap is 0.28 eV, and its least direct gap is 0.32 eV."]}, "run_times": {"this_calculation": ["Our DFT code, r²SCAN single point, 13 runs (spin-polarised): from 2 s (3 atoms, 8×8×8 k-mesh, light settings) to 28 s (6 atoms, 864 k-points) on 4 vCPUs (Intel Xeon), summing to 2.1 min.", "Our DFT code, r²SCAN single point, 2 runs (spin-polarised): 14 s (6 atoms, 2,048 k-points) and 42 s (12 atoms, 1,024 k-points) on 16 vCPUs (Intel Xeon).", "Our DFT code, r²SCAN relaxation (3 atoms, 9×9×9 k-mesh, spin-polarised, 4 steps): 9 s on 4 vCPUs (Intel Xeon).", "Our DFT code, r²SCAN relaxation (3 atoms, 16×16×16 k-mesh, spin-polarised, 2 steps): 9 s on 16 vCPUs (Intel Xeon).", "Our DFT code, r²SCAN+U single point, 10 runs (spin-polarised): from 3 s (3 atoms, 6×6×6 k-mesh) to 38 s (12 atoms, 256 k-points) on 4 vCPUs (Intel Xeon), summing to 1.8 min.", "Our DFT code, B3LYP single point, 7 runs (spin-polarised): from 26 s (6 atoms, 64 k-points) to 2.4 min (3 atoms, 8×8×8 k-mesh) on 16 vCPUs (Intel Xeon), summing to 8.3 min.", "Our DFT code, PBEsol+U single point, 3 runs (spin-polarised): from 2 s (3 atoms, 4×4×4 k-mesh) to 4 s (6 atoms, 32 k-points) on 4 vCPUs (Intel Xeon), summing to 9 s.", "Our DFT code, B3LYP relaxation, 3 runs (spin-polarised, 5 steps): from 2.0 min (3 atoms, 8×8×8 k-mesh) to 8.8 min (6 atoms, 256 k-points) on 16 vCPUs (Intel Xeon), summing to 15 min.", "Our DFT code, r²SCAN single point with band energies (6 atoms, 864 k-points, bands at 138 k-points, spin-polarised): 31 s on 16 vCPUs (Intel Xeon).", "Our DFT code, r²SCAN single point with band energies (6 atoms, 864 k-points, bands at 12 k-points, spin-polarised): 31 s on 4 vCPUs (Intel Xeon).", "Together these used 6.9 vCPU-hours."]}}